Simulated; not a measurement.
{"formula": "SbPS", "space_group": "P1", "property": "refractive index and optical absorption", "method": {"name": "r²SCAN+rVV10 by independent particles, moved to HSE06's gap, without excitons, local fields, phonons or spin–orbit coupling", "program": "dft", "known_error": "In our tests on 54 crystals with direct gaps over 1.2 eV, it missed the refractive index measured below the gap by 3% on average, while Abbe numbers were about a quarter too high, and absorption near the edge was often only half the measured."}, "notes": ["Local fields would lower the index and the absorption most for light polarised perpendicular to its layers. In our tests on four layered semiconductors, that index less the one within the layers was 0.2 to 0.6 too high, so a large birefringence may be half the real one, and a small one many times too small or of the wrong sign. If p, d or f levels of Sb form a band edge, spin–orbit coupling mixes them, which can brighten a weak or forbidden transition, though not one that parity forbids, and can shrink the spread between polarisations.", "The onsets share the error of HSE06's gap. In our tests on 150 semiconductors to which it gave 1 to 4 eV, HSE06 missed the measured gap by 0.3 eV on average, and was up to about 1 eV too narrow in ionic ones.", "Coordinates of k are in the reciprocal axes of the conventional cell.", "The remaining notes are on the crystal's structure and ground state.", "Without spin–orbit coupling, a narrow gap in r²SCAN+rVV10 of a compound of Sb, Te, Hg or Tl can be too wide as well as too narrow.", "With spin–orbit coupling a gap in r²SCAN+rVV10 is usually too narrow, so it needn't be nearer the real one than the gap without."], "caution": "Some of these results are doubtful; see the notes after them.", "structure": {"cell": {"a": 4.489, "b": 5.97, "c": 6.782, "alpha": 107.88, "beta": 91.25, "gamma": 112.28}, "sites": [["Sb", "1a", 0, 0, 0], ["Sb", "1a", 0.4163, 0.5598, 0.733], ["P", "1a", 0.0451, 0.5843, 0.0148], ["P", "1a", 0.4381, 0.703, 0.2799], ["S", "1a", 0.1951, 0.7753, 0.542], ["S", "1a", 0.7427, 0.0888, 0.3142]], "relaxed_in": "r²SCAN+rVV10", "starting_structure": "a calculated one from the Alexandria database"}, "values": {"refractive_index_at_long_wavelengths": 3.14, "electronic_permittivity": 9.85, "refractive_index_at_589_nm": 4.01, "refractive_index_at_589_nm_by_polarisation": {"at 34° from a": 3.62, "at 37° from c": 3.78, "at 4° from b": 4.56}, "birefringence_at_long_wavelengths": 0.167, "birefringence_at_589_nm": 0.943, "abbe_number": null, "onset_of_direct_absorption_at_1_per_μm_eV": 1.89, "onset_above_band_gap_eV": 0.3, "onset_of_direct_absorption_at_10_per_μm_eV": 2.21, "direct_absorption_at_589_nm_per_μm": 4.7, "efficiency_of_an_ideal_solar_cell_0.5_μm_thick_by_direct_absorption_percent": 20.0}, "ground_state": {"method": "r²SCAN+rVV10", "program": "dft", "energy_above_hull_meV_per_atom": 116, "magnetic_order": "none"}, "notes_on_the_results": {"notes": ["Every transition is moved up by 0.45 eV, which makes the least direct gap 1.83 eV, as in HSE06. The band gap in HSE06 is 1.59 eV, and without phonons nothing is absorbed between the two.", "The transition across r²SCAN+rVV10's least direct gap, at a point near k = (0.49, −0.37, 0), is weak: its Kane energy 2|p|²/m is 0.88 eV, as a mean over polarisations. The first transition at that point whose mean Kane energy is 1 eV or more lies 1.14 eV higher.", "Some polarisation reaches 1 per μm at 1.83 eV, and at 2.13 eV all of them do, a spread of 0.30 eV. The first polarisation lies at 19° from a and the last at 21° from c, 87° apart.", "Up to 9 eV, the mean ε₂, smoothed by 0.1 eV, has a peak of 13 at 4.4 eV.", "Light of 589 nm lies above the direct gap, so the index there is the real part of a complex one, which we haven't tested and which can change fast with the wavelength. The mean index rises by 0.1246 from 656 to 486 nm, for an Abbe number of 24.2, which doesn't count, since the crystal absorbs at or near those wavelengths.", "Sunlight (AM1.5G) offers 25.8 mA/cm² above the band gap of 1.59 eV, of which a film 500 nm thick on a mirror, with no reflection at its front, absorbs 17.0 by direct transitions. With only the radiative loss of a perfect absorber with that gap, a film's efficiency would be 20.0%.", "Spin–orbit coupling, which is left out, narrows the least direct gap by 0.09 eV, and may move the onsets by as much."]}, "run_times": {"this_property": ["HSE06 single point with band energies (6 atoms, 120 k-points, bands at 8 k-points): 21 s on 16 vCPUs (AMD EPYC).", "r²SCAN+rVV10 single point with independent-particle optics (6 atoms, 120 k-points, 56 bands, k·p interpolation between the k-points): 47 s on 4 vCPUs (AMD EPYC).", "r²SCAN+rVV10 single point with independent-particle optics (6 atoms, 120 k-points, 1 k-point for the optics, 10 empty bands): 34 s on 4 vCPUs (AMD EPYC).", "Together these used 11 vCPU-minutes."]}}